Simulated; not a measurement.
{"formula": "Ba2LaUS6", "space_group": "P2_1/c", "property": "band gap", "method": {"name": "HSE06, without phonons or spin–orbit coupling", "program": "dft", "known_error": "We have no test on such magnets, and in our tests on four magnetic dioxides of actinides HSE06 missed the measured gap by 0.3 eV on average."}, "notes": ["Whether the gap is direct is judged in the zone of the magnetic cell, which is twice as large as the crystal's primitive cell and folds its bands.", "Spin–orbit coupling, which is left out, splits a partly filled f shell, and may change this gap markedly.", "The remaining notes are on the crystal's structure and ground state.", "A partly filled 5f shell has several states in r²SCAN, and a calculation can end in one that is up to 0.1 eV per atom above the lowest, with another gap and another ranking of the magnetic orders.", "The ground state's moments on uranium are the spins alone, without the orbital moments that spin–orbit coupling brings. The real moments on uranium, and their order, may be quite different, or they may vanish.", "r²SCAN puts the filled 5f levels of uranium too high and the empty ones too low, so the real gap may be much wider than r²SCAN's.", "r²SCAN+rVV10 can choose the wrong magnetic order, or give one to a crystal that really has none."], "caution": "The crystal's structure or ground state is in some doubt; see the notes after the results.", "values": {"band_gap_eV": 2.71, "gap_type": "indirect", "least_direct_gap_eV": 2.75, "band_gap_with_spin_orbit_eV": null}, "structure": {"cell": {"a": 7.246, "b": 7.596, "c": 12.686, "beta": 124.65}, "sites": [["Ba", "4e", 0.2698, 0.0673, 0.7499], ["La", "2a", 0, 0, 0], ["U", "2d", 0.5, 0, 0.5], ["S", "4e", 0.1626, 0.0284, 0.2613], ["S", "4e", 0.2578, 0.6889, 0.0495], ["S", "4e", 0.3683, 0.2112, 0.0535]], "relaxed_in": "r²SCAN+rVV10", "starting_structure": "a calculated one from the Alexandria database"}, "ground_state": {"method": "r²SCAN+rVV10", "program": "dft", "energy_above_hull_meV_per_atom": 0, "band_gap_eV": 1.45, "band_gap_with_spin_orbit_eV": 1.22, "magnetic_order": "antiferromagnetic"}, "notes_on_the_results": {"notes": ["HSE06 with spin–orbit coupling isn't set up here for magnets. The change that the coupling makes in r²SCAN+rVV10 would leave a gap of 2.48 eV, but what it does to this partly filled shell there needn't hold in HSE06.", "The remaining notes are on the crystal's structure and ground state.", "The spins lie 7.2 Å or more apart and hardly couple, so they would be paramagnetic at all but the lowest temperatures.", "The ground state's band edges weren't searched for again with spin–orbit coupling, so its gap with that may be too wide."]}, "run_times": {"this_property": ["HSE06 single point with band energies, 2 runs (40 atoms, 9 k-points, bands at 7 k-points, spin-polarised): 33 to 55 min each on 32 vCPUs (Intel Xeon).", "PBEsol+U single point, 2 runs (40 atoms, 2 k-points, spin-polarised): 56 to 69 s each on 4 vCPUs (Intel Xeon).", "PBEsol+U search for the lowest filling of the orbitals (40 atoms, 2 k-points, spin-polarised, light settings): 45 s on 4 vCPUs (Intel Xeon).", "Together these used 47 vCPU-hours."]}}